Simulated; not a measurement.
{"formula": "LaZnBiO", "space_group": "P4/nmm", "property": "lattice thermal conductivity", "of": {"temperature_K": 300}, "method": {"name": "the phonons' Boltzmann equation by relaxation times, with three-phonon and isotope scattering, and wave-like tunnelling between branches, on forces from r²SCAN", "program": "The DFT code and phono3py 4.13, with our own scripts for the force constants", "known_error": "In our tests near 300 K, some in PBEsol, crystals that were too anharmonic for this method or had imaginary modes came out at 0.3 to 4 times the measured value."}, "notes": ["The crystal is taken as perfectly ordered, and any mixing of its elements on one kind of site, as in a solid solution, would usually lower the conductivity, and greatly if their masses differ widely.", "Wavevectors q are in the reciprocal axes of the conventional cell.", "The vibrations are calculated without spin–orbit coupling, which can shift them with such heavy atoms.", "The remaining notes are on the crystal's structure and ground state.", "Without spin–orbit coupling, the gap in r²SCAN of a compound of Pb, Bi or Po can be far wider than the real one, as it is in PbTe and Bi₂Te₃.", "With spin–orbit coupling a gap in r²SCAN is usually too narrow, so it needn't be nearer the real one than the gap without."], "caution": "Some of these results are doubtful; see the notes after them.", "structure": {"origin_choice": 2, "cell": {"a": 4.274, "c": 9.781}, "sites": [["La", "2c", 0.25, 0.25, 0.3839], ["Zn", "2a", 0.75, 0.25, 0], ["Bi", "2c", 0.25, 0.25, 0.8168], ["O", "2b", 0.75, 0.25, 0.5]], "relaxed_in": "r²SCAN", "starting_structure": "a calculated one from the Alexandria database"}, "values": {"conductivity_W_per_m_K": null}, "ground_state": {"method": "r²SCAN", "program": "dft", "energy_above_hull_meV_per_atom": 7, "magnetic_order": "none"}, "notes_on_the_results": {"notes": ["The conductivity isn't settled, since the fitted force constants give imaginary phonons, among them one of 4i cm⁻¹ at q = (0, 0, 1/3) (in the Brillouin zone of P4/nmm), moving the atoms mostly perpendicular to c, with 50% of its kinetic energy on Bi, 35% on La and 11% on Zn, which may be the fit's error or a real instability.", "With the imaginary modes simply left out, phono3py gives 2.7 W/(m K) at 300 K, as a mean over directions, with principal values from 0.96 to 3.5. That is by relaxation times and tunnelling, and without four-phonon scattering. It may be far off, and counts as no value. In our test in DFT, five real crystals with modes of up to 110i cm⁻¹ came out at 0.3 to 1.9 times their measured conductivities.", "Its harmonic spectrum, by frozen waves, leaves it unsettled whether any mode is imaginary. The lowest came out at 4i cm⁻¹ at Z."]}, "run_times": {"this_property": ["Drawing of randomly displaced supercells: 1 s on 4 vCPUs (AMD EPYC).", "r²SCAN single point, 94 runs: from 12 s (24 atoms, 36 k-points) to 63 s (40 atoms, 4×4×4 k-mesh) on 16 vCPUs, summing to 39 min.", "phono3py, harmonic phonons, after a fit of force constants to given forces (8 atoms, 1,183 q-points): 9 s on 16 vCPUs (AMD EPYC).", "phono3py, phonon Boltzmann transport by relaxation times with three-phonon scattering, after a fit of force constants to given forces (8 atoms, 1,183 q-points): 54 s on 16 vCPUs (AMD EPYC).", "Together these used 11 vCPU-hours."]}}